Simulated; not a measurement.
{"formula": "Sr2RhGa2", "space_group": "C2/m", "property": "orbital make-up of the electronic states", "method": {"name": "r²SCAN, with Löwdin's projections of the states", "program": "our DFT code", "known_error": "In our tests on 61 crystals, our DFT code and VASP agreed within 0.05 eV on a centre and 1 point on a share nine times in ten, but another choice of orbitals often changes a share by 10 to 60% of itself, and typically moves a centre by 0.1 eV, or by 0.3 for an early metal's d and 0.7 for a metal's p."}, "notes": ["Our DFT code projects the states on free atoms' orbitals, made orthogonal by Löwdin's method, and our own script averages over energy, so counts and shares are approximate.", "A shell's centre is the mean energy of the middle 80% of its filled states, over all its element's atoms, and its marks are the means around their 10% and 90% points. Its count includes its share of the bonds, so a formally empty shell has one too.", "Energies are from the Fermi level, and states are counted down to −12 eV, or −17 for Ga 4s and Ga 4p. A shell may have gaps between its marks, so its centre is a mean and needn't be a level. Weight in a distant band can pull a mark far out, and the centre too.", "Densities of states are of both spins, and are converged to about 5%, except beside narrow peaks and in dips. Those at the Fermi level are averaged over about 0.1 eV, so beside a steep edge they take in its tail.", "The rest of the states lies in shells that aren't named, such as most elements' outer s, or in no orbital, as between the atoms. Most metals' empty p shells aren't projected on, so their neighbours' counts and shares take in part of that weight.", "The empty d shell of Sr is projected on for the shares, and not for the counts.", "The d shell of Sr is wide enough to take in part of the neighbours' states, so its weight at the Fermi level can be too high."], "values": {"filled_shells": {"Rh 4d": {"electrons_per_atom": 8.6, "centre_eV": -2.22, "lower_mark_eV": -3.5, "upper_mark_eV": -1.1}, "Ga 4s": {"electrons_per_atom": 1.5, "centre_eV": -6.12, "lower_mark_eV": -7.5, "upper_mark_eV": -2.7}, "Ga 4p": {"electrons_per_atom": 2.5, "centre_eV": -1.87, "lower_mark_eV": -4.2, "upper_mark_eV": -0.3}}, "states_at_the_fermi_level_per_eV_per_atom": 0.54, "mean_states_per_eV_per_atom_in_ranges_from_the_fermi_level": {"−1.5 to 0 eV": 0.58, "−0.3 to 0 eV": 0.6, "0 to 0.3 eV": 0.58, "0 to 1.5 eV": 0.6}, "shares_at_the_fermi_level_percent": {"Ga 4p": 45, "Sr 4d": 29, "Rh 4d": 17, "Ga 4s": 2, "the rest": 7}, "states_at_the_fermi_level_per_eV_per_atom_of_its_element": {"Sr 4d": 0.39, "Rh 4d": 0.47, "Ga 4s": 0.031, "Ga 4p": 0.6}}, "structure": {"cell": {"a": 11.798, "b": 4.339, "c": 11.298, "beta": 117.24}, "sites": [["Sr", "4i", 0.0054, 0, 0.1623], ["Sr", "4i", 0.1937, 0, 0.6168], ["Rh", "4i", 0.2944, 0, 0.1566], ["Ga", "4i", 0.3109, 0, 0.9401], ["Ga", "4i", 0.4973, 0, 0.6216]], "relaxed_in": "r²SCAN", "starting_structure": "a calculated one from the Alexandria database"}, "ground_state": {"method": "r²SCAN", "program": "our DFT code", "energy_above_hull_meV_per_atom": 64, "magnetic_order": "none"}, "notes_on_the_results": {"notes": ["Within 1.5 eV of the Fermi level the density of states, per eV and atom and averaged over about 0.1 eV, is highest (0.77) at −0.35 eV. Within 1.5 eV of the Fermi level it is lowest (0.46) at −0.65 eV."]}, "run_times": {"this_property": ["Our DFT code, r²SCAN single point with density of states, 2 runs (10 atoms, 9×9×9 k-mesh, 17×17×17 k-mesh for the density of states): 2.1 to 2.4 min each on 16 vCPUs (AMD EPYC).", "Of these, the runs added for the analysis of the shells (methods run: r²SCAN) used 34 vCPU-minutes.", "Of these, the runs added for the analysis of the Fermi level (methods run: r²SCAN) used 39 vCPU-minutes.", "A calculation may also rest on runs that weren't added for it."]}}